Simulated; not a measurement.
{"formula": "Gd3AlO", "space_group": "Pm-3m", "property": "optical response and colour of a metal", "method": {"name": "r²SCAN", "program": "dft", "known_error": "In our tests on 21 metals, its reflectance near 633 nm missed the measured one by 4 percentage points in the median, but by 19 to 28 in copper, TiN and AuAl₂, and in an earlier test by 38 in VN."}, "notes": ["The spectrum is that of independent particles, without local fields or spin–orbit coupling. The free electrons' damping isn't calculated, but taken as 0.1 eV. The transitions between bands are smeared by 0.1 eV, and their lifetimes, which would smooth peaks and dips, are left out.", "A reflectance is a flat surface's at normal incidence, and the colour is that of its mirror reflection in daylight. They and ε are means over polarisations. The film is free-standing and has that mean ε, and the sunlight is AM1.5G. The sphere is far smaller than the wavelength, and a value for a range is a mean over photon energy.", "The lowest plasmon is taken as the first energy at which ε₁ rises through zero with an ε₂ under 2, or under 5 if that zero is sharp. The strongest peak of energy loss can lie far higher. Over 8 eV ε₁ often grazes zero, so the plasmon can be many eV wide, and another zero could have counted. Its energy hasn't been tested against measurement.", "The remaining notes are on the crystal's structure and ground state.", "r²SCAN can choose the wrong magnetic order in a metal."], "caution": "Some of these results are doubtful; see the notes after them.", "values": {"unscreened_plasma_energy_of_free_electrons_eV": 1.77, "polarisation_of_plasmon_and_onset": "in the direction in which the crystal conducts best", "lowest_plasmon_eV": 9.22, "interband_onset_eV": null, "reflectance_percent": {"450 nm": 50, "550 nm": 55, "633 nm": 62, "650 nm": 62}, "permittivity_at_633_nm": {"ε1": -7.2, "ε2": 22}, "interband_ε2": {"0.5 eV": 36, "0.75 eV": 36, "1 eV": 26, "1.25 eV": 26, "1.5 eV": 28, "2 eV": 20, "3 eV": 10, "5 eV": 5.5}, "plasmonic_quality_−ε1/ε2_at_633_nm": 0.32, "colour_CIELAB": {"L*": 80, "a*": 2, "b*": 5, "C*": 5}, "sunlight_absorbed_by_an_opaque_piece_percent": 44, "daylight_through_a_10_nm_film_percent": 26, "width_of_hyperbolic_range_eV": null, "absorption_of_a_small_sphere_in_water_um2_per_um3": {"400 to 700 nm": 19, "700 to 1350 nm": 4.5}, "mean_interband_ε2_from_800_to_2500_nm": 30}, "structure": {"cell": {"a": 4.781}, "sites": [["Gd", "3c", 0, 0.5, 0.5], ["Al", "1a", 0, 0, 0], ["O", "1b", 0.5, 0.5, 0.5]], "relaxed_in": "r²SCAN", "starting_structure": "a calculated one, made by putting other elements into a structure from the Materials Project or the Crystallography Open Database and relaxing it with the learned potential PET-OMat"}, "ground_state": {"method": "r²SCAN", "program": "dft", "energy_above_hull_meV_per_atom": 20, "magnetic_order": "antiferromagnetic"}, "notes_on_the_results": {"notes": ["The free electrons' plasma energy is 1.77 eV (2.0 at 35° from a, 2.0 at 45° from c and 1.3 at 55° from b). The plasmon is given for light polarised in the direction in which the crystal conducts best. That polarisation's ε₁ first rises through zero at 0.13 eV, but with an ε₂ of 244 that is too damped to count as a plasmon. The lowest zero that is sharp, or has little loss, is the plasmon at 9.22 eV.", "For light polarised in the direction in which the crystal conducts best, the ε₂ of the transitions between bands is already over 1 at 0.3 eV, the lowest energy that is looked at, so no onset is given. A clear window, in which it stays under 1 just above the plasmon, is looked for only where the plasmon lies under 5 eV.", "The absorption of a small sphere of it in water has no strong, clear peak between 0.5 and 5 eV, but rises to 76 μm² per μm³ by 5 eV. The sphere's plasmon needs ε₁ near −3.5 and a small ε₂.", "From 0.3 eV, the lowest energy that is looked at, to 0.61 eV, ε₁ is negative for one polarisation and positive for another, and that is the widest of several such stretches. But to count as hyperbolic it has to be larger in size than ε₂ in both, and no such range is 0.05 eV wide. Within that stretch it comes nearest at 0.40 eV, where ε is −25 + 74i at 40° from a and 29 + 16i at 55° from a.", "These are the figures of the magnetic order that is given, and can change much with that order. The plasma energy and colour can be far off if the moments are false. Its magnetic order, with its orbitals, has less symmetry than the structure, and so adds to any difference between polarisations. Domains, or warmth, would average that part out. r²SCAN misplaces the f levels of Gd, so the transitions from or to them are unreliable.", "The order of its spins splits polarisations that the structure makes alike, so its contrast between polarisations and any hyperbolic range may owe something to that order, and aren't given as values.", "The remaining notes are on the crystal's structure and ground state.", "In its magnetic order, a distortion strains the crystal by up to 0.9%, which is averaged out in the structure that is given."]}, "run_times": {"this_property": ["r²SCAN single point with independent-particle optics (10 atoms, 432 k-points, 134 empty bands, spin-polarised): 23 min on 16 vCPUs (AMD EPYC)."]}}